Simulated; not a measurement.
{"formula": "SrLaAgTe2S", "space_group": "Cmcm", "property": "Seebeck coefficient against doping and temperature", "of": {"carriers": "electrons"}, "method": {"name": "Boltzmann equation at a constant relaxation time, on r²SCAN's bands with spin–orbit coupling and without rVV10", "program": "The DFT code and BoltzTraP2 26.3.1", "known_error": "In our only tests with gaps over 1 eV in r²SCAN, on three oxides and TiCoSb, whose gaps reach 2.2 eV, it fell short of all 14 measured coefficients, typically by a third. Our checks add no k-points between the lines that a note describes, so a value can occasionally be off by several times what they show, above all where many bands cross near an edge, as in a supercell."}, "notes": ["Each mass is that of one parabolic band with as many electrons and the same conductivity or Seebeck coefficient.", "The values without an axis are for grains of all orientations side by side.", "While one sign of carrier conducts, the coefficient depends on how the relaxation time changes with energy, and not on its length. The second set of values has scattering in proportion to the density of states, which in doped crystals missed measurements by more, nearly always falling short, and sometimes had the wrong sign.", "The highest power factor is sought among the dopings of 10¹⁷ to 10²¹ per cm³ that give the coefficient the carriers' own sign, and leave the Fermi level within 0.5 eV of the gap.", "Doping only moves the Fermi level in the static crystal's bands, which is crude at 10²¹ per cm³. Phonon drag and polarons are left out, and whether the crystal can be so doped or so heated isn't calculated.", "The remaining notes are on the crystal's structure and ground state.", "r²SCAN+rVV10 puts Cu's and Ag's filled d levels too high, so such a compound's gap is typically 0.6 to 1.1 eV too narrow, and can close.", "With spin–orbit coupling a gap in r²SCAN+rVV10 is usually too narrow, so it needn't be nearer the real one than the gap without."], "structure": {"cell": {"a": 4.44, "b": 14.531, "c": 10.882}, "sites": [["Ag", "4c", 0, 0.4805, 0.25], ["Sr", "4c", 0, 0.7257, 0.25], ["La", "4a", 0, 0, 0], ["Te", "8f", 0, 0.3483, 0.0644], ["S", "4c", 0, 0.0779, 0.25]], "relaxed_in": "r²SCAN+rVV10", "starting_structure": "a calculated one from the Open Quantum Materials Database"}, "values": {"net_doping_per_cm3": [1e+18, 1e+19, 1e+20, 1e+21], "seebeck_coefficient_microvolt_per_K": {"300 K": [-440, -247, -89, -27], "600 K": [-534, -337, -157, -52], "900 K": [-587, -395, -208, -75]}, "seebeck_coefficient_with_scattering_by_density_of_states_microvolt_per_K": {"300 K": [-392, -202, -55, -9], "600 K": [-479, -283, -106, -14], "900 K": [-526, -332, -146, -25]}, "seebeck_coefficient_by_axis_microvolt_per_K": {"a": {"300 K": [-442, -250, -93, -31], "600 K": [-540, -344, -165, -60], "900 K": [-598, -406, -219, -84]}, "b": {"300 K": [-439, -246, -87, -11], "600 K": [-527, -330, -148, -28], "900 K": [-570, -379, -189, -48]}, "c": {"300 K": [-436, -242, -84, -29], "600 K": [-526, -330, -150, -51], "900 K": [-582, -387, -200, -71]}}, "conductivity_over_relaxation_time_1e18_per_ohm_m_s": {"300 K": [0.044, 0.44, 4.2, 30], "600 K": [0.042, 0.41, 4.0, 29], "900 K": [0.039, 0.39, 3.7, 28]}, "conductivity_over_relaxation_time_by_axis_1e18_per_ohm_m_s": {"a": {"300 K": [0.065, 0.65, 6.3, 56], "600 K": [0.063, 0.63, 6.2, 55], "900 K": [0.062, 0.61, 6.1, 54]}, "b": {"300 K": [0.039, 0.39, 3.6, 17], "600 K": [0.036, 0.36, 3.4, 17], "900 K": [0.032, 0.32, 3.0, 16]}, "c": {"300 K": [0.028, 0.28, 2.5, 17], "600 K": [0.025, 0.25, 2.3, 16], "900 K": [0.023, 0.23, 2.1, 15]}}, "undoped_seebeck_coefficient_microvolt_per_K": {"600 K": -31, "900 K": -52}, "undoped_seebeck_coefficient_with_scattering_by_density_of_states_microvolt_per_K": {"600 K": -149, "900 K": -203}, "undoped_seebeck_coefficient_by_axis_microvolt_per_K": {"a": {"600 K": -3, "900 K": -56}, "b": {"600 K": 107, "900 K": 100}, "c": {"600 K": -410, "900 K": -373}}, "undoped_conductivity_over_relaxation_time_1e18_per_ohm_m_s": {"600 K": 5.3e-05, "900 K": 0.0041}, "undoped_conductivity_over_relaxation_time_by_axis_1e18_per_ohm_m_s": {"a": {"600 K": 8.3e-05, "900 K": 0.0066}, "b": {"600 K": 5.1e-05, "900 K": 0.004}, "c": {"600 K": 2.5e-05, "900 K": 0.0018}}, "undoped_carriers_of_each_sign_per_cm3": {"600 K": 660000000000000.0, "900 K": 5.8e+16}, "fermi_level_above_the_conduction_band_bottom_eV": {"300 K": [-0.07, 0.0, 0.11, 0.42], "600 K": [-0.19, -0.07, 0.09, 0.41], "900 K": [-0.34, -0.16, 0.05, 0.4]}, "conductivity_mass_in_electron_masses": {"300 K": [0.64, 0.64, 0.68, 0.94], "600 K": [0.68, 0.68, 0.71, 0.96], "900 K": [0.73, 0.73, 0.76, 0.99]}, "seebeck_mass_in_electron_masses": {"300 K": [0.66, 0.66, 0.68, 0.9], "600 K": [0.68, 0.68, 0.7, 0.89], "900 K": [0.72, 0.72, 0.74, 0.86]}, "highest_power_factor_over_relaxation_time_1e10_W_per_m_K2_s": {"300 K": 3.5, "600 K": 10, "900 K": 18}, "doping_at_that_power_factor_per_cm3": {"300 K": 5e+19, "600 K": 2e+20, "900 K": 3e+20}, "seebeck_coefficient_at_that_power_factor_microvolt_per_K": {"300 K": -134, "600 K": -130, "900 K": -128}, "gap_of_these_bands_eV": 1.15}, "ground_state": {"method": "r²SCAN+rVV10", "program": "dft", "energy_above_hull_meV_per_atom": 58, "magnetic_order": "none"}, "notes_on_the_results": {"notes": ["The bands have a gap of 1.15 eV, against a gap of 1.29 eV without spin–orbit coupling. r²SCAN puts empty f bands too low and filled ones too high, so these results would be unreliable if the narrow f bands of La lay near a band edge, which this calculation doesn't tell.", "Within 0.3 eV of their bottom, the conduction bands have minima at the zone-boundary point k = (0, 1, 0) (one valley). Here k is in the reciprocal axes of the conventional cell. Valleys with a barrier of under 15 meV between them count as one. Where two bands cross, the interpolation can make the crossing look like a valley.", "The sums count the calculated bands' states within 1.2 eV of the band edges, with BoltzTraP2's limit on the Fermi function's argument (fd._FD_XMAX) set to 60. For the second set, our script finds the mean squared velocity at each energy in bins of 0.005 meV, on up to eight randomly shifted k-meshes.", "BoltzTraP2 interpolated the bands from 355 k-points that symmetry leaves distinct, and misses further points near the edges by about 1 meV. The crystal's lattice planes lie up to 10.9 Å apart, so each k-point near a band edge was put on a line of 12 across the zone, at right angles to those planes. As a check, the sums were repeated with lines of half as many, and with a Fourier series that is smoother from one line to the next, each time with other random shifts. That changes the given tables of Seebeck coefficients and conductivities by 4% or less, with a coefficient's size taken as at least 86 μV/K and at most 500.", "The undoped values hang on the gap, and the coefficient above all on the assumption that electrons and holes have the same relaxation time. At 600 and 900 K they hold only for a perfect crystal, since a real one's defects can outnumber so few carriers. At 300 K so few carriers cross the gap that they aren't given."]}, "run_times": {"this_property": ["r²SCAN single point, 2 runs (12 atoms): 10 s (45 k-points) and 20 s (120 k-points) on 4 vCPUs (AMD EPYC).", "r²SCAN single point with band energies (12 atoms, 45 k-points, bands at 52 k-points): 12 s on 16 vCPUs (AMD EPYC).", "r²SCAN single point with band energies (12 atoms, 45 k-points, bands at 13 k-points): 17 s on 4 vCPUs (AMD EPYC).", "r²SCAN+SOC single point with band energies, 3 runs (12 atoms, 45 k-points): from 53 s (bands at 65 k-points) to 67 s (bands at 95 k-points) on 16 vCPUs (Intel Xeon), summing to 3.0 min.", "r²SCAN+SOC single point with band energies (12 atoms, 45 k-points, bands at 209 k-points): 2.5 min on 16 vCPUs (Intel Xeon).", "BoltzTraP2, band interpolation and Boltzmann transport, 3 runs (12 atoms, 10 bands): from 8 s to 9 s (both of those: 355 irreducible k-points) on 4 vCPUs (Intel Xeon), summing to 25 s.", "BoltzTraP2, band interpolation and search for valleys (12 atoms, 10 bands, 152 irreducible k-points): 2 s on 4 vCPUs (Intel Xeon).", "Together these used 96 vCPU-minutes."]}}